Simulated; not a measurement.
{"formula": "MgBeS2", "space_group": "I-42d", "property": "point defect", "of": {"defect": "Fe on Mg's site"}, "method": {"name": "r²SCAN supercell at one k-point, searched from several starting structures in PBEsol, corrected for its size, and set against HSE06's band edges", "program": "VASP 6.6.1, with our DFT code for the band edges and the permittivity, and pydefect 0.10.1 for the correction", "known_error": "Twenty-nine levels of Ti to Cu, nearly all in tetrahedral semiconductors, were 0.2 eV from measured ones on average, but both in gaps of over 3.5 eV were 0.8 too high; formation energies were 0.5 eV off for Schottky and Frenkel pairs, nearly all in halides, and a like calculation of neutral oxygen vacancies was 0.8 eV off."}, "notes": ["Charges from +4 to −2 were calculated, in a supercell of 48 atoms whose images lie 9.9 Å apart. There, at one mean-value k-point, away from Γ, VASP relaxed 33 defect structures with PBEsol, and then, with r²SCAN, the best at each charge that the defect held. A relaxation stops, often at its first step in the second functional, once it is predicted to gain under 4 meV more in the first or 8 meV in the second, and that gain is counted. One that runs out of steps may have up to 50 meV left. The size correction (after Kumagai and Oba) uses a static permittivity of 7.1 to 7.4 by axis.", "An electron that might trap itself beside it wasn't sought. Only the nearest neighbours are listed, so longer bonds may be left out. HSE06 often makes so wide a gap too narrow, by a few tenths of an eV or, in the widest, by over 2 eV, so levels may lie further from one edge or both than is given, and one just inside the true gap may be missed. The edges' error also passes into the formation energies of charged states, and of those with a shallow or localised carrier.", "The remaining notes are on the crystal's structure and ground state.", "The gap in r²SCAN is typically 20 to 30% too narrow, by our tests."], "caution": "Some of these results are doubtful; see the notes after them.", "structure": {"cell": {"a": 5.361, "c": 10.105}, "sites": [["Mg", "4a", 0, 0, 0], ["Be", "4b", 0, 0, 0.5], ["S", "8d", 0.2986, 0.25, 0.125]], "relaxed_in": "r²SCAN", "starting_structure": "a calculated one from the Alexandria database"}, "values": {"host_band_gap_eV": 4.18, "stable_charges": [1, 0, -1], "further_charges_may_be_stable": true, "transition_levels": [{"charges": "+1/0", "above_valence_band_eV": 1.39, "below_conduction_band_eV": 2.79}, {"charges": "0/-1", "above_valence_band_eV": 3.52, "below_conduction_band_eV": 0.66}], "formation_energy_with_fermi_level_at_valence_band_top_eV": {"+1": -1.25, "0": 0.14, "-1": 3.66}, "formation_energy_with_fermi_level_in_mid_gap_eV": 0.14, "growth_for_these_energies": {"favours_the_defect": "most", "chemical_potentials_from_elements_at_0_K_eV": {"Fe": 0.0, "Mg": -2.25}, "in_equilibrium_with": ["the phases into which the crystal would decompose, in its place", "solid MgS from the Materials Project", "solid FeS from the Materials Project"]}, "unpaired_electrons": {"+1": 5, "0": 4, "-1": 3}, "capture_of_a_carrier": {"charge_before": 1, "captures": "electron", "zero_phonon_line_eV": 2.79, "relaxation_energy_eV": 0.38, "mean_phonon_energy_meV": 56, "huang_rhys_factor": 6.8, "classical_barrier_to_nonradiative_capture_eV": 3.84, "emission_peak_if_radiative_eV": 2.41, "emission_width_at_300_K_eV": 0.39}}, "ground_state": {"method": "r²SCAN", "program": "our DFT code", "energy_above_hull_meV_per_atom": 63, "magnetic_order": "none"}, "notes_on_the_results": {"notes": ["Aligned by the mean electrostatic potential, HSE06's valence-band top lies 0.44 eV below r²SCAN's, and its conduction-band bottom 0.08 eV above r²SCAN's, whose gap is 3.66 eV with the supercell's settings. Unless it is said below, a deep level stays put while those edges move, so its depth changes by that edge's shift.", "At a charge of 0, with four unpaired electrons and 94% of the atoms' spin on one Fe, it has 4 S at 2.38 Å, where Mg had 4 S at 2.44 Å. At a charge of −1, with three unpaired electrons and 98% of the atoms' spin on one Fe, it has 4 S at 2.38 Å, where Mg had 4 S at 2.44 Å. At a charge of +1, with five unpaired electrons and 85% of the atoms' spin on one Fe, it has 4 S at 2.33 Å, where Mg had 4 S at 2.44 Å.", "These energies put the crystal 63 meV per atom above its competing phases of other formulas, so it is taken as level with them, which narrows the chemical potentials' range or fixes them.", "At a charge of +1 the defect can capture an electron from the conduction-band bottom, which frees 2.79 eV. The atoms then move, by 1.1 amu^½ Å in mass-weighted distance, and give 0.38 eV to phonons, so the emission peaks at 2.41 eV. Of that relaxation, 0.18 eV is the correction for the cell's size, mostly for the ions' polarisation beyond it. The motion and its forces are only those within the cell. By the forces that set off that motion, the phonons' mean energy is 56 meV, and so the Huang–Rhys factor is 6.8. That makes the band 0.34 eV wide at half its height in the cold, and 0.39 eV at 300 K. The two states' parabolas cross 3.8 eV up, which is the classical barrier to capture without light. Any error in HSE06's gap passes into these energies. Stiff modes rule the phonons' mean energy, so the Huang–Rhys factor is a lower bound. This isn't the light of a transition within Fe's own d or f shells, which wasn't calculated. In our tests in GaN, this method's emission peaks were 0.15 to 0.9 eV too low.", "Where Fe has a partly filled d or f shell, its levels are less sure, since r²SCAN misplaces such a shell. At a charge of +3 a state with five unpaired electrons lay lowest in PBEsol, but had some of its charge in a band. So the one that was kept, with three unpaired electrons, may be an excited state, and that charge more stable than it seems.", "These numbers aren't settled, and are only for information. With the Fermi level at the valence-band top, the formation energy came out at −0.92 eV at a charge of +2.", "With the Fermi level at the valence-band top, the formation energy is 1.18 eV at a charge of +4, 0.20 eV at +3 and 9.06 eV at −2. By these runs those charges are never stable, and in a larger cell the defect may not keep them.", "With the Fermi level less than 1.25 eV above the valence-band top, or less than 0.52 eV below the conduction-band bottom, its energy is below zero, so it would form until it had pushed the Fermi level back. No growth is in equilibrium with so unstable a crystal. Its own atoms' chemical potentials are on average 0.06 eV higher than those that are used, and one element's may be many times that, which would shift the formation energies, but not the levels."]}, "run_times": {"this_property": ["Our DFT code, r²SCAN single point (8 atoms, 75 k-points): 3 s on 4 vCPUs (Intel Xeon 6975P-C).", "Our DFT code, HSE06 single point (8 atoms, 32 k-points): 5 s on 16 vCPUs (AMD EPYC).", "Our DFT code, r²SCAN single point with band energies (8 atoms, 147 k-points, bands at 4 k-points): 3 s on 4 vCPUs (Intel Xeon 6975P-C).", "Our DFT code, r²SCAN DFPT Γ-point phonons, permittivity and Born charges with their ground state (8 atoms, 75 k-points, further k-points of its own for the field's response): 24 s on 4 vCPUs (AMD EPYC).", "pydefect, finite-size charge corrections, 38 runs: 1 to 3 s each on 4 vCPUs (AMD EPYC), summing to 78 s.", "Its runs, timed or not, include those on the perfect crystal, and any on an element, but not those behind its hull of competing phases."]}}